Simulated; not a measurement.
{"formula": "NaSmS2", "space_group": "R-3m", "property": "Seebeck coefficient against doping and temperature", "of": {"carriers": "electrons"}, "method": {"name": "Boltzmann equation at a constant relaxation time, on HSE06's bands without spin–orbit coupling, as our own script fitted them to its levels and r²SCAN's", "program": "Our DFT code and BoltzTraP2 26.3.1", "known_error": "In our only tests with gaps over 1 eV in r²SCAN, on three oxides and TiCoSb, whose gaps reach 2.2 eV, it fell short of all 14 measured coefficients, typically by a third. Those tests were with spin–orbit coupling."}, "notes": ["BoltzTraP2 interpolated the bands from 339 k-points that symmetry leaves distinct, and misses further points near the edges by about 1 meV.", "Each mass is that of one parabolic band with as many electrons and the same conductivity or Seebeck coefficient.", "The values without an axis are for grains of all orientations side by side.", "While one sign of carrier conducts, the coefficient depends on how the relaxation time changes with energy, and not on its length. The second set of values has scattering in proportion to the density of states, which in doped crystals missed measurements by more, nearly always falling short, and sometimes had the wrong sign.", "The highest power factor is sought among the dopings of 10¹⁷ to 10²¹ per cm³ that give the coefficient the carriers' own sign, and leave the Fermi level within 0.5 eV of the gap.", "Doping only moves the Fermi level in the static crystal's bands, which is crude at 10²¹ per cm³. Phonon drag and polarons are left out, and whether the crystal can be so doped or so heated isn't calculated.", "The remaining notes are on the crystal's structure and ground state.", "Sm is calculated as trivalent, with its 4f electrons held in the core, so their moment and levels are left out. Its PAW file is pslibrary's, regenerated with an added f projector that was set by agreement with VASP.", "Sm's empty 4f level may really lie below the conduction band, and narrow the gap.", "The gap in r²SCAN is usually too narrow, unless a real 4f level lies inside it."], "caution": "Some of these results are doubtful; see the notes after them.", "values": {"net_doping_per_cm3": [1e+18, 1e+19, 1e+20, 1e+21], "seebeck_coefficient_microvolt_per_K": {"300 K": [-526, -330, -149, -40], "600 K": [-618, -420, -228, -79], "900 K": [-672, -474, -280, -114]}, "seebeck_coefficient_with_scattering_by_density_of_states_microvolt_per_K": {"300 K": [-475, -281, -110, -21], "600 K": [-566, -369, -181, -44], "900 K": [-618, -420, -227, -68]}, "seebeck_coefficient_by_axis_microvolt_per_K": {"a": {"300 K": [-527, -330, -150, -42], "600 K": [-619, -422, -230, -82], "900 K": [-676, -478, -284, -119]}, "c": {"300 K": [-524, -328, -146, -36], "600 K": [-612, -414, -222, -69], "900 K": [-661, -463, -268, -94]}}, "conductivity_over_relaxation_time_1e18_per_ohm_m_s": {"300 K": [0.054, 0.54, 5.3, 47], "600 K": [0.052, 0.52, 5.1, 46], "900 K": [0.05, 0.5, 4.9, 45]}, "conductivity_over_relaxation_time_by_axis_1e18_per_ohm_m_s": {"a": {"300 K": [0.059, 0.59, 5.9, 54], "600 K": [0.058, 0.58, 5.7, 53], "900 K": [0.056, 0.56, 5.5, 53]}, "c": {"300 K": [0.043, 0.43, 4.2, 34], "600 K": [0.04, 0.4, 3.9, 33], "900 K": [0.037, 0.37, 3.6, 31]}}, "fermi_level_above_the_conduction_band_bottom_eV": {"300 K": [-0.09, -0.03, 0.05, 0.26], "600 K": [-0.24, -0.12, 0.01, 0.25], "900 K": [-0.41, -0.23, -0.04, 0.23]}, "conductivity_mass_in_electron_masses": {"300 K": [0.52, 0.52, 0.53, 0.6], "600 K": [0.54, 0.55, 0.55, 0.61], "900 K": [0.57, 0.57, 0.57, 0.62]}, "seebeck_mass_in_electron_masses": {"300 K": [1.3, 1.3, 1.3, 1.4], "600 K": [1.3, 1.3, 1.3, 1.4], "900 K": [1.3, 1.3, 1.3, 1.4]}, "highest_power_factor_over_relaxation_time_1e10_W_per_m_K2_s": {"300 K": 12, "600 K": 32, "900 K": 59}, "doping_at_that_power_factor_per_cm3": {"300 K": 1e+20, "600 K": 4e+20, "900 K": 7e+20}, "seebeck_coefficient_at_that_power_factor_microvolt_per_K": {"300 K": -131, "600 K": -136, "900 K": -132}, "gap_of_these_bands_eV": 3.11}, "structure": {"cell": {"a": 4.063, "c": 19.901}, "sites": [["Na", "3a", 0, 0, 0], ["Sm", "3b", 0, 0, 0.5], ["S", "6c", 0, 0, 0.2443]], "relaxed_in": "r²SCAN", "starting_structure": "a calculated one from the Materials Project"}, "ground_state": {"method": "r²SCAN", "program": "our DFT code", "energy_above_hull_meV_per_atom": 0, "magnetic_order_without_4f_moments": "none"}, "notes_on_the_results": {"notes": ["The bands are r²SCAN's, corrected by a fit to HSE06's own levels at 58 k-points. Near the edges the fit misses a point that is left out of it by about 1 meV, on average.", "The bands have a gap of 3.11 eV, against a gap of 2.57 eV in r²SCAN. The 4f electrons of Sm are held in the core. That leaves out their moments, which would scatter the carriers, and their levels, which may lie in the gap and trap them.", "Within 0.3 eV of their bottom, the conduction bands have minima at the zone-boundary point k = (0, 0.5, 1) (3 valleys). Here k is in the reciprocal axes of the conventional cell. Valleys with a barrier of under 15 meV between them count as one.", "These bands leave out spin–orbit coupling, which our DFT code can't give with the PAW files that we made to hold 4f in the core. It would change the coefficient wherever it splits or moves a band's edge. In VASP's r²SCAN, the bands have a gap of 2.53 eV with it, and a gap of 2.58 eV without.", "The remaining notes are on the crystal's structure and ground state.", "Learned potentials relaxed some other structures of this formula and put them higher, and DFT didn't calculate them, so one may still be lower."]}, "run_times": {"this_property": ["Our DFT code, r²SCAN single point with band energies, 6 runs (4 atoms, 108 k-points): from 5 s (bands at 10 k-points) to 9 s (bands at 177 k-points) on 4 vCPUs (AMD EPYC), summing to 44 s.", "Gaussian-process model of a hybrid's correction to the bands, 3 runs: 1 to 2 s each on 4 vCPUs (AMD EPYC), summing to 4 s.", "Our DFT code, HSE06 single point with band energies, 2 runs (4 atoms, 64 k-points, light settings): 61 s (bands at 20 k-points) and 85 s (bands at 28 k-points) on 16 vCPUs (AMD EPYC).", "BoltzTraP2, band interpolation and Boltzmann transport (4 atoms, 4 bands, 339 irreducible k-points): 5 s on 4 vCPUs (AMD EPYC).", "BoltzTraP2, band interpolation and search for valleys (4 atoms, 4 bands, 339 irreducible k-points): 5 s on 4 vCPUs (AMD EPYC).", "Together these used 43 vCPU-minutes."]}}